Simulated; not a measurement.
{"film": "amorphous HfSiO₄", "guest": "Ni", "charge": "+1", "method": "Plane-wave PAW DFT in our DFT code, at Γ, in fixed periodic cells with one added atom of the guest. Many starts were proposed by a learned potential, and r²SCAN found every structure here, with a cutoff of 330 eV, coarse grids and a held total spin. Energies are single points at those structures, with a free spin and the program's search for lower electronic states, in r²SCAN, r²SCAN+rVV10 and PBEsol at 570 eV, and in HSE06 and DD-PBE0 at 510 eV. (The cutoffs are smooth, and the program's warnings quote their upper ends, 10% higher.) Another method may prefer another site, spin or path than r²SCAN's. DD-PBE0 is PBE0 with 1/ε∞ of exact exchange, here 0.33. A full shell with a wide gap was tested for a magnetic state only in r²SCAN. There is no spin–orbit coupling, and no thermal or zero-point term. A cell's highest filled and lowest empty Kohn–Sham levels are given where they lie at the guest, shifted for its images, which can put them outside the gap.", "cells": "The film is modelled by 6 periodic cells, with no surface, which were chosen from 8 for a low energy, a wide gap and few dangling bonds. First the learned potential PET-MAD-S 1.6 quenched them from the melt at a median rate of about 70 K/ps, with springs to keep hot anions from pairing. r²SCAN, in an earlier build of our DFT code, then aged each by keeping whichever of over 100 local disturbances lowered it, and r²SCAN+rVV10 relaxed it to zero stress. This record uses 3 of them.", "check_against_measurements": "This film and charge haven't been checked. In the method's main check, which it missed, singly charged ions' barriers in SiO₂ and As₂Se₃ were about a quarter too low. Six looser comparisons were from 56% too low to 31% too high, and four disputed or doubtful measurements were missed by factors of 2 to 9.", "known_errors": "Cells' barriers scatter by a median 21% of their mean. A missed chain leaves a barrier too high, and a missed site too low. Searched twice as hard from another seed, 11 barriers under 2.8 eV moved by a mean of 7% (37% at worst). Higher ones are usually too high: 11 moved by a mean of 12% (39% at worst), mostly downwards. The RPA, at r²SCAN's structures, differed from 113 full shells' barriers by a mean of 4%, and VASP's r²SCAN from 14 barriers by 1%. In cells four times as large, 9 barriers at charge +1 moved by a mean of 1.4%, and 3 other saddles weren't found again. Real films have rarer and deeper traps, and other defects, than a few small cells do.", "film_alone": {"atoms_in_a_cell": {"Hf": 18, "O": 72, "Si": 18}, "density_g_per_cm3": 5.52, "r²SCAN_permittivity_at_Γ_as_a_median_of_three_cells": {"static": 8.7, "optical": 3.03}, "gap_at_Γ_eV": {"r²SCAN": 4.81, "r²SCAN+rVV10": 4.77, "PBEsol": 4.25, "HSE06": 5.96, "DD-PBE0": 7.52}}, "definitions": "A cell's barrier is the highest top on the lowest chain of hops found that takes the guest from its lowest site to a site at least 10 Å away, and counts from the lowest site. The search, in r²SCAN, pulled the guest from the low sites in many directions, ran elastic bands between some of them, converged the saddles that mattered, and relaxed to both sides of each. The other methods were run only at the first site and r²SCAN's one or two highest tops, so they can miss their own highest. It's that atom's own barrier, with no field and no other defect. The charge is the whole cell's, and the barrier has no correction for its images. The film's strain energy is that of its atoms as they stand, with the guest taken away, over the untouched film. Its lasting change compares the last site with the first, each emptied and relaxed. Two of the film's atoms count as bonded up to 0.33 Å over their covalent radii's sum, unless both are Si, Ge, B or P and they share two or more N, O or C neighbours. A bond is listed as broken or made only if their distance also changes by over 0.5 Å, and a metal's contacts with metals, Si or Ge aren't listed.", "this_charge's_mean_energy_over_the_stablest_at_mid-gap_eV": {"r²SCAN": 0.0, "HSE06": 0.03}, "mean_barrier_eV": {"r²SCAN": 1.08, "r²SCAN+rVV10": 1.08, "PBEsol": 1.11, "HSE06": 0.94, "DD-PBE0": 0.92}, "methods_spread_percent_of_r²SCAN's": 18, "methods_agree_on_the_cells'_order": false, "rates": {"about": "log₁₀ of the rate a second of such a move, from each method's mean barrier, with an assumed prefactor of 10¹³ a second, no field, and the film and the charge unchanged. An error of 0.2 eV is 1.5 powers of ten at 400 °C.", "100 °C": {"r²SCAN": -1.6, "r²SCAN+rVV10": -1.6, "PBEsol": -2.0, "HSE06": 0.3, "DD-PBE0": 0.6, "r²SCAN's_slowest_and_fastest_cells": [-3.8, 0.3]}, "400 °C": {"r²SCAN": 4.9, "r²SCAN+rVV10": 4.9, "PBEsol": 4.7, "HSE06": 6.0, "DD-PBE0": 6.1, "r²SCAN's_slowest_and_fastest_cells": [3.7, 6.0]}}, "by_cell": {"cell 1": {"search": "519 pulls and 9 bands met 170 sites and 51 converged saddles, in 12,977 force calls, of which the last 4,003 gained little or nothing.", "barrier_eV": {"r²SCAN": 0.94, "r²SCAN+rVV10": 0.94, "PBEsol": 0.85, "HSE06": 0.81, "DD-PBE0": 0.82}, "r²SCAN": {"lowest_site": {"film's_bonds_changed": {"broken": {"Hf–O": 2, "Si–O": 1}, "made": {"Hf–O": 3}}, "neighbours_Å": "O 1.94, O 2.01, O 2.08", "guest's_Bader_charge_e": 0.74, "cell's_moment_μB": 1.0, "guest's_Hirshfeld_moment_μB": 0.97, "highest_filled_level": {"over_the_film's_valence_edge_eV": 2.07, "share_on_the_guest": 0.85}, "lowest_empty_level": {"over_the_film's_valence_edge_eV": 4.03, "share_on_the_guest": 0.78}, "film's_strain_energy_eV": 0.86, "atoms_within_3.6_Å_of_the_guest_xyz": "O 1.78 -0.07 -0.77; O -0.28 0.39 1.95; O -2.07 0.11 0.10; O 0.14 -2.64 0.57; O -1.36 1.27 -2.08; Si -2.41 0.18 -1.50; Hf -0.29 2.42 1.59; Hf 0.50 -1.73 2.35; Hf 2.85 0.70 0.79; O 2.34 -0.90 1.85; O -1.15 2.98 -0.05; O 1.77 2.30 1.39; O -1.99 -1.20 -2.23; O 0.80 2.63 -1.68; Si -0.83 2.72 -1.62; Hf -2.54 0.10 2.13; O -1.70 -1.69 2.38"}, "highest_top": {"distance_from_the_lowest_site_Å": 4.1, "film's_bonds_changed_since_then": {"broken": {"Hf–O": 1}, "made": {"Hf–O": 1}}, "neighbours_Å": "O 1.99, O 2.07, O 2.10, O 2.42", "guest's_Bader_charge_e": 0.77, "cell's_moment_μB": 1.0, "guest's_Hirshfeld_moment_μB": 0.95, "highest_filled_level": {"over_the_film's_valence_edge_eV": 2.46, "share_on_the_guest": 0.88}, "lowest_empty_level": {"over_the_film's_valence_edge_eV": 3.63, "share_on_the_guest": 0.74}, "film's_strain_energy_eV": 0.8, "atoms_within_3.6_Å_of_the_guest_xyz": "O 1.43 1.30 0.49; O -1.96 -0.15 -0.63; O 0.36 -1.75 1.11; O 1.60 0.06 -1.82; Hf 2.05 -0.79 1.73; O -0.78 1.65 -2.13; Hf 1.11 1.99 -1.66; Si -1.73 0.34 -2.21; Si -2.86 -1.27 0.23; Si 1.09 2.80 1.14; Si -0.66 -3.04 0.93; O -1.96 -2.61 0.05; O -1.03 -0.84 -3.00; O -2.28 1.60 1.91; O 1.46 0.55 3.00; O -2.84 -0.85 1.79; O 0.65 3.51 -0.25; O 3.02 -1.95 0.02"}, "hops": [{"top_eV": 0.94, "neighbours_at_the_top_Å": "O 1.99, O 2.07, O 2.10, O 2.42", "next_site_eV": 0.27, "neighbours_there_Å": "O 2.00, O 2.01, O 2.07", "guest_moves_Å": 5.5, "film's_largest_move_Å": 0.9, "lesser_sites_passed": 8}, {"top_eV": 0.67, "neighbours_at_the_top_Å": "O 1.95, O 2.05, O 2.19", "next_site_eV": 0.12, "neighbours_there_Å": "O 1.98, O 1.98, O 2.07", "guest_moves_Å": 2.3, "film's_largest_move_Å": 0.4, "lesser_sites_passed": 1}, {"top_eV": 0.25, "top_is": "the highest point of a pull or a band, as no saddle converged", "neighbours_at_the_top_Å": "O 1.96, O 1.97, O 2.15", "next_site_eV": 0.08, "neighbours_there_Å": "O 1.97, O 2.02, O 2.07", "guest_moves_Å": 0.1, "film's_largest_move_Å": 0.3, "lesser_sites_passed": 1}, {"top_eV": 0.46, "neighbours_at_the_top_Å": "O 2.00, O 2.20, O 2.29", "next_site_eV": 0.08, "neighbours_there_Å": "O 2.03, O 2.05, O 2.14, O 2.34", "guest_moves_Å": 2.2, "film's_largest_move_Å": 0.2}, {"top_eV": 0.54, "neighbours_at_the_top_Å": "O 1.93, O 1.97, O 2.32, O 2.40", "next_site_eV": 0.31, "neighbours_there_Å": "O 1.94, O 1.95, O 1.99, Hf 2.55", "guest_moves_Å": 1.4, "film's_largest_move_Å": 0.2}, {"top_eV": 0.91, "neighbours_at_the_top_Å": "O 2.09, O 2.09, O 2.10, O 2.50", "next_site_eV": 0.66, "neighbours_there_Å": "O 2.01, O 2.08, O 2.14, O 2.29, Hf 2.78", "guest_moves_Å": 1.9, "film's_largest_move_Å": 0.5, "lesser_sites_passed": 1}], "film's_bonds_changed_at_the_end": {"broken": {"Hf–O": 1}, "made": {"Hf–O": 1}}, "lasting_change_in_the_film_eV": 0.06}}, "cell 2": {"search": "301 pulls and 19 bands met 91 sites and 28 converged saddles, in 8,109 force calls, of which the last 4,107 gained little or nothing.", "barrier_eV": {"r²SCAN": 1.06, "r²SCAN+rVV10": 1.07, "PBEsol": 1.26, "HSE06": 0.79, "DD-PBE0": 0.73}, "r²SCAN": {"lowest_site": {"film's_bonds_changed": "none", "neighbours_Å": "O 1.90, O 1.97, O 2.00", "guest's_Bader_charge_e": 0.76, "cell's_moment_μB": 1.0, "guest's_Hirshfeld_moment_μB": 0.97, "highest_filled_level": {"over_the_film's_valence_edge_eV": 1.52, "share_on_the_guest": 0.87}, "lowest_empty_level": {"over_the_film's_valence_edge_eV": 3.56, "share_on_the_guest": 0.79}, "film's_strain_energy_eV": 0.75, "atoms_within_3.6_Å_of_the_guest_xyz": "O -0.12 0.30 -1.87; O -1.35 -0.68 1.26; O 1.36 1.43 0.32; Hf -0.29 2.64 0.82; Hf -1.89 1.44 -1.69; Si -1.24 0.22 2.65; O -0.43 1.57 2.49; O 2.64 -1.35 -0.44; O -2.28 2.06 0.36; Hf 3.01 0.78 -0.43; O -3.04 -0.02 -0.85; O -0.56 3.00 -1.13; Hf -2.97 -1.61 0.34; O 1.69 -1.60 2.67"}, "highest_top": {"distance_from_the_lowest_site_Å": 2.0, "film's_bonds_changed_since_then": "none", "neighbours_Å": "O 2.02, O 2.10, O 2.42", "guest's_Bader_charge_e": 0.8, "cell's_moment_μB": 1.0, "guest's_Hirshfeld_moment_μB": 0.96, "highest_filled_level": {"over_the_film's_valence_edge_eV": 2.74, "share_on_the_guest": 0.92}, "lowest_empty_level": {"over_the_film's_valence_edge_eV": 4.03, "share_on_the_guest": 0.76}, "film's_strain_energy_eV": 0.62, "atoms_within_3.6_Å_of_the_guest_xyz": "O -1.67 1.04 0.46; O 1.20 0.24 1.71; O 0.11 -1.69 -1.72; O 2.26 0.48 -1.25; O -2.32 -1.27 -1.15; O -0.91 -2.74 0.44; Si -1.24 -2.46 -1.14; Hf 2.89 -0.19 0.77; O 2.26 -1.99 0.43; Si -1.58 2.04 1.76; Si 0.60 0.76 3.15; O -0.94 1.16 2.95; Hf -3.32 0.26 -0.51; O -0.48 2.17 -2.70"}, "hops": [{"top_eV": 1.06, "neighbours_at_the_top_Å": "O 2.02, O 2.10, O 2.42", "next_site_eV": 0.39, "neighbours_there_Å": "O 2.06, O 2.09, O 2.16, O 2.23", "guest_moves_Å": 4.3, "film's_largest_move_Å": 0.5, "lesser_sites_passed": 5}, {"top_eV": 0.76, "top_is": "the highest point of a pull or a band, as no saddle converged", "neighbours_at_the_top_Å": "O 1.99, O 2.13, O 2.40", "next_site_eV": 0.58, "neighbours_there_Å": "O 1.99, O 2.06, O 2.11", "guest_moves_Å": 1.2, "film's_largest_move_Å": 0.6}, {"top_eV": 0.86, "neighbours_at_the_top_Å": "O 1.96, O 2.08", "next_site_eV": 0.23, "neighbours_there_Å": "O 1.94, O 2.08, O 2.13", "guest_moves_Å": 3.6, "film's_largest_move_Å": 0.5, "lesser_sites_passed": 1}, {"top_eV": 0.81, "neighbours_at_the_top_Å": "O 1.86, O 1.91", "next_site_eV": 0.19, "neighbours_there_Å": "O 2.07, O 2.15, O 2.24, O 2.31", "guest_moves_Å": 2.5, "film's_largest_move_Å": 0.5}, {"top_eV": 0.72, "neighbours_at_the_top_Å": "O 1.88, O 1.99", "next_site_eV": 0.44, "neighbours_there_Å": "O 1.94, O 1.95, O 2.26", "guest_moves_Å": 1.6, "film's_largest_move_Å": 0.4}, {"top_eV": 0.71, "top_is": "a site with next to no barrier beside it", "neighbours_at_the_top_Å": "O 1.90, O 1.90, O 2.06", "next_site_eV": 0.71, "neighbours_there_Å": "O 1.90, O 1.90, O 2.06", "guest_moves_Å": 1.1, "film's_largest_move_Å": 0.3, "lesser_sites_passed": 1}], "film's_bonds_changed_at_the_end": {"broken": {"Hf–O": 1}}, "lasting_change_in_the_film_eV": 0.0}}, "cell 3": {"search": "252 pulls and 10 bands met 79 sites and 19 converged saddles, in 5,705 force calls, of which the last 3,744 gained little or nothing.", "barrier_eV": {"r²SCAN": 1.24, "r²SCAN+rVV10": 1.23, "PBEsol": 1.2, "HSE06": 1.23, "DD-PBE0": 1.22}, "r²SCAN": {"lowest_site": {"film's_bonds_changed": {"broken": {"Hf–O": 1}}, "neighbours_Å": "O 1.98, O 1.99, O 2.02", "guest's_Bader_charge_e": 0.78, "cell's_moment_μB": 1.0, "guest's_Hirshfeld_moment_μB": 0.98, "highest_filled_level": {"over_the_film's_valence_edge_eV": 2.8, "share_on_the_guest": 0.9}, "film's_strain_energy_eV": 0.72, "atoms_within_3.6_Å_of_the_guest_xyz": "O 0.19 1.10 1.63; O 0.72 -0.11 -1.85; O -1.20 -1.46 0.72; Si 2.34 -0.31 -1.66; O 2.85 0.69 -0.49; Si -2.50 -1.19 1.68; Si 1.13 0.77 2.94; Hf -0.20 0.95 -3.36; O 2.70 -1.85 -1.31"}, "highest_top": {"distance_from_the_lowest_site_Å": 4.6, "film's_bonds_changed_since_then": {"made": {"Hf–O": 1}}, "neighbours_Å": "O 1.95, O 2.04", "guest's_Bader_charge_e": 0.78, "cell's_moment_μB": 1.0, "guest's_Hirshfeld_moment_μB": 0.96, "highest_filled_level": {"over_the_film's_valence_edge_eV": 2.52, "share_on_the_guest": 0.94}, "lowest_empty_level": {"over_the_film's_valence_edge_eV": 3.72, "share_on_the_guest": 0.81}, "film's_strain_energy_eV": 0.72, "atoms_within_3.6_Å_of_the_guest_xyz": "O 1.93 -0.01 0.32; O -1.48 1.31 -0.51; O -0.05 -2.51 0.14; Hf 1.88 -2.16 0.33; O -1.80 0.68 2.26; Si -2.03 0.82 -2.01; O -0.59 0.85 -2.86; O 0.71 1.04 2.83; O -2.50 -0.68 -1.90; Si -1.51 2.85 0.12; O -0.63 2.85 1.48; Si -0.71 1.77 2.69; Hf 2.55 0.61 2.44; O 2.39 -1.61 2.16"}, "hops": [{"top_eV": 0.65, "neighbours_at_the_top_Å": "O 1.94, O 2.06, O 2.33", "next_site_eV": 0.47, "neighbours_there_Å": "O 2.05, O 2.07, O 2.20", "guest_moves_Å": 2.0, "film's_largest_move_Å": 0.5, "lesser_sites_passed": 1}, {"top_eV": 1.24, "neighbours_at_the_top_Å": "O 1.95, O 2.04", "next_site_eV": 0.71, "neighbours_there_Å": "O 1.97, O 2.05, O 2.06", "guest_moves_Å": 4.4, "film's_largest_move_Å": 0.5, "lesser_sites_passed": 3}, {"top_eV": 1.03, "top_is": "the highest point of a pull or a band, as no saddle converged", "neighbours_at_the_top_Å": "O 1.90, O 2.02, O 2.50", "next_site_eV": 0.87, "neighbours_there_Å": "O 1.92, O 2.08, O 2.17", "guest_moves_Å": 1.2, "film's_largest_move_Å": 0.4}, {"top_eV": 1.23, "top_is": "a site with next to no barrier beside it", "neighbours_at_the_top_Å": "O 1.91, O 2.17, O 2.21", "next_site_eV": 0.6, "neighbours_there_Å": "O 1.96, O 2.03, O 2.05, O 2.41", "guest_moves_Å": 1.8, "film's_largest_move_Å": 0.6, "lesser_sites_passed": 1}, {"top_eV": 1.1, "neighbours_at_the_top_Å": "O 1.96, O 2.02, O 2.25, O 2.45", "next_site_eV": 0.86, "neighbours_there_Å": "O 1.91, O 1.98, O 2.09", "guest_moves_Å": 1.4, "film's_largest_move_Å": 0.2}], "film's_bonds_changed_at_the_end": {"broken": {"Hf–O": 2}, "made": {"Hf–O": 1}}, "lasting_change_in_the_film_eV": 0.0}}}, "run_times": ["further relaxations at one charge, in r²SCAN at the searches' cutoff, in our DFT code, 3 runs (109 atoms): 152 to 204 s each on one H100.", "a stretch of the search for hops, in r²SCAN at the searches' cutoff, in our DFT code, 4 runs (109 atoms): 254 to 4,226 s each on one H100.", "single points in r²SCAN, with the search for lower states, in our DFT code, 10 runs (108 to 109 atoms): 86 to 2,401 s each on 8 vCPUs (AMD EPYC 9755, Intel Xeon).", "single points in r²SCAN, then r²SCAN+rVV10, then PBEsol, with the search for lower states, in our DFT code, 8 runs (109 atoms): 251 to 1,379 s each on 8 vCPUs (AMD EPYC, AMD EPYC 9755, Intel Xeon).", "single points in HSE06, then DD-PBE0, with the search for lower states, in our DFT code, 6 runs (109 atoms): 35 to 59 s each on one H100.", "relaxations of the film with the guest taken out, in r²SCAN at the searches' cutoff, in our DFT code, 3 runs (108 atoms): 211 to 381 s each on 4 vCPUs (AMD EPYC 9755, Intel Xeon).", "bands that could complete a lower chain, in r²SCAN at the searches' cutoff, in our DFT code, 2 runs (109 atoms): 49 to 145 s each on one H100.", "single points in HSE06, then DD-PBE0, with the search for lower states, in our DFT code, 2 runs (109 atoms): 1,273 to 1,445 s each on 16 vCPUs (AMD EPYC 9755)."]}